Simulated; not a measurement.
{"formula": "Co3Ni2Pt2", "space_group": "C2/m", "property": "relaxed structure and formation energy", "method": {"name": "r²SCAN", "program": "dft", "known_error": "On magnetic metals in our tests, it missed measured formation enthalpies by 0.08 eV per atom and volumes by 2% on average. Its competing phases and elements may have used any of our builds. Put on one zero, their energies agreed within 0.13 meV per atom in nine of ten, but about one magnetic run in fifty ended in another state."}, "notes": ["A learned potential took the relaxation's first steps, and DFT finished it. No distortion of lower symmetry was looked for, except any that an order of spins or orbitals brings, so the crystal may be unstable against one.", "The values with spin–orbit coupling rest on a further run, with no atom moved and the spins started along c. All the others leave it out.", "The hull is built from a list of measured and predicted phases of these elements, in the same method. Most of those were relaxed by a learned potential and then loosely by DFT, which in a few left the potential's cell as it was.", "In our tests the cohesive energies of 22 transition metals missed by 0.4 eV per atom on average, and a compound carries its elements' errors in proportion.", "The states at the Fermi level are averaged over about 0.1 eV.", "A label such as Co1 counts that element's sites, in the structure's order.", "The formation energy is relative to ferromagnetic fcc Co (lower in r²SCAN than its usual form), ferromagnetic fcc Ni and fcc Pt.", "Our list of phases has no other structure of this formula, so none was compared.", "r²SCAN puts the magnetic metals Cr, Fe and Co too low in energy beside many of their compounds, so one that has been made can seem unstable, most of all where that element is among its competing phases. In our tests, the formation energies of CoSb, Co₂P, Zr₂Co, HfCo₂, FeGe, FeSi and Cr₃Si lay about 0.1 to 0.2 eV per atom above measured ones, but those of Pt's alloys with Cr or Fe (CrPt₃, FePt, FePt₃ and Fe₃Pt) lay about as far below.", "r²SCAN can give a metal moments that are too large, or that the real one lacks, and can choose the wrong order."], "values": {"formation_energy_eV_per_atom": -0.083, "energy_above_hull_meV_per_atom": 36, "cohesive_energy_eV_per_atom": 5.06, "band_gap_eV": 0.0, "states_at_fermi_level_per_eV_per_atom": 0.84, "unenhanced_sommerfeld_coefficient_mJ_per_K2_per_mol_of_atoms": 1.99, "density_g_per_cm3": 13.33, "volume_Å3_per_atom": 12.18, "magnetic_order": "ferromagnetic", "kind_of_order_is_decided_in_this_method": true, "net_moment_μB_per_formula_unit": 8.05, "formation_energy_with_spin_orbit_eV_per_atom": -0.079, "band_gap_with_spin_orbit_eV": 0.0, "states_at_fermi_level_with_spin_orbit_per_eV_per_atom": 0.88, "dimensions_of_bonding": 3, "is_polar": false, "nearest_neighbours_Å": {"Co–Co": 2.52, "Ni–Ni": 2.54, "Ni–Pt": 2.54}, "neighbours": {"Co1": "6 Co (2 at 2.55 and 4 at 2.57 Å), 4 Pt at 2.56 Å and 2 Ni at 2.61 Å [cuboctahedron]", "Co2": "5 Co (2 at 2.52, 1 at 2.55 and 2 at 2.57 Å), 4 Pt (1 at 2.55, 2 at 2.57 and 1 at 2.58 Å) and 3 Ni (2 at 2.58 and 1 at 2.65 Å) [cuboctahedron]", "Ni": "3 Ni (2 at 2.54 and 1 at 2.66 Å), 5 Pt (1 at 2.54, 2 at 2.60 and 2 at 2.62 Å) and 4 Co (2 at 2.58, 1 at 2.61 and 1 at 2.65 Å) [cuboctahedron]", "Pt": "5 Ni (1 at 2.54, 2 at 2.60 and 2 at 2.62 Å), 6 Co at 2.55 to 2.58 Å and 1 Pt at 2.67 Å [cuboctahedron]"}, "lowest_mixture_of_other_formulas": [{"formula": "Co2NiPt", "space_group": "Cmcm", "share_of_atoms": 0.857, "formation_energy_eV_per_atom": -0.117, "structure_is_from": "our own calculations"}, {"formula": "NiPt", "space_group": "P4/mmm", "share_of_atoms": 0.143, "formation_energy_eV_per_atom": -0.132, "structure_is_from": "the Materials Project"}], "energy_above_that_mixture_meV_per_atom": 36}, "structure": {"cell": {"a": 8.149, "b": 3.624, "c": 5.823, "beta": 97.54}, "sites": [["Co", "2a", 0, 0, 0], ["Co", "4i", 0.2846, 0, 0.8641], ["Ni", "4i", 0.1477, 0, 0.4254], ["Pt", "4i", 0.4287, 0, 0.2802]], "relaxed_in": "r²SCAN", "before_relaxation": {"source": "a calculated one from the Alexandria database", "space_group": "C2/m", "cell": {"a": 8.211, "b": 3.655, "c": 5.865, "beta": 97.96}, "sites": [["Co", "2a", 0, 0, 0], ["Co", "4i", 0.2848, 0, 0.8609], ["Ni", "4i", 0.1468, 0, 0.4256], ["Pt", "4i", 0.4282, 0, 0.2778]]}}, "run_times": {"relaxation_and_ground_state": ["The learned potential PET-OMat, first guess at the structure, which DFT may not use (7 atoms): 9 s on 4 vCPUs (Intel Xeon).", "r²SCAN single point, 2 runs (7 atoms): 12 s (108 k-points, spin-polarised) and 15 s (576 k-points, light settings) on 4 vCPUs (AMD EPYC).", "r²SCAN single point, 29 runs (spin-polarised): from 9 s (7 atoms, 576 k-points, light settings) to 47 s (14 atoms, 288 k-points, light settings) on 16 vCPUs (AMD EPYC), summing to 10 min.", "r²SCAN relaxation, 4 runs (spin-polarised): from 20 s (7 atoms, 480 k-points, 5 steps) to 34 s (7 atoms, 980 k-points, 5 steps) on 16 vCPUs (AMD EPYC), summing to 1.9 min.", "r²SCAN single point with band energies, 2 runs (7 atoms, 980 k-points, bands at 355 k-points, spin-polarised): 32 to 36 s each on 16 vCPUs (AMD EPYC).", "r²SCAN single point with density of states (7 atoms, 225 k-points, 1,800-point k-mesh for the density of states, spin-polarised): 20 s on 16 vCPUs (AMD EPYC).", "r²SCAN+SOC single point with density of states (7 atoms, 225 k-points, 1,800-point k-mesh for the density of states): 49 s on 16 vCPUs (AMD EPYC).", "Together these used 3.9 vCPU-hours."]}}